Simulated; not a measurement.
{"formula": "Zr4Fe2Ga5", "space_group": "P2/m", "property": "magnetic ground state among collinear orders", "method": {"name": "r²SCAN", "program": "dft", "known_error": "On metals of V to Ni other than oxides and halides in our tests, it told rightly whether a magnet has a net moment or is an antiferromagnet in 82 of 96, made strong magnets' net moments 14% too large on average, and gave moments to 13 of 22 that have no magnetic order. Its competing phases and elements may have used any of our builds. Put on one zero, their energies agreed within 0.13 meV per atom in nine of ten, but about one magnetic run in fifty ended in another state."}, "notes": ["The moments are spins alone, and a site's is that within a sphere whose radius is about 0.4 of its atom's shortest bond.", "A label such as Zr1 counts that element's sites, in the structure's order.", "The polarisation is averaged over about 0.1 eV.", "Moments that are too large can reverse the polarisation's sign, as they do in iron.", "r²SCAN puts the magnetic metals Cr, Fe and Co too low in energy beside many of their compounds, so one that has been made can seem unstable, most of all where that element is among its competing phases.", "In our tests r²SCAN made most magnetic metals' net moments too large, a few by over half. A weak moment can be several times too large, and even a large one may not be real."], "caution": "Some of these results are doubtful; see the notes after them.", "values": {"magnetic_order": "ferromagnetic", "kind_of_order_is_decided_in_this_method": false, "net_moment_μB_per_formula_unit": 2.93, "magnetisation_T": 0.18, "site_moments_μB": {"Zr1": -0.18, "Zr2": -0.15, "Fe": 2.05}, "spin_polarisation_at_fermi_level_percent": 18, "list_of_orders": [{"order": "parallel spins", "energy_meV_per_magnetic_atom": 0}, {"order": "spins opposed in none of the Fe–Fe pairs at 2.30 Å, none at 3.26 Å, none at 6.56 Å and all at 6.59 Å", "energy_meV_per_magnetic_atom": 2.7}, {"order": "spins opposed in none of the Fe–Fe pairs at 2.30 Å, none at 3.26 Å, all at 6.56 Å and all at 6.59 Å", "energy_meV_per_magnetic_atom": 11.5}, {"order": "spins opposed in none of the Fe–Fe pairs at 2.30 Å, none at 3.26 Å, all at 6.56 Å and half at 6.59 Å", "energy_meV_per_magnetic_atom": 11.7}, {"order": "spins opposed in all of the Fe–Fe pairs at 2.30 Å, none at 3.26 Å, none at 6.56 Å and none at 6.59 Å", "energy_meV_per_magnetic_atom": 196}]}, "structure": {"cell": {"a": 6.879, "b": 3.263, "c": 8.652, "beta": 95.02}, "sites": [["Zr", "2m", 0.2496, 0, 0.5568], ["Zr", "2m", 0.3299, 0, 0.1313], ["Fe", "2n", 0.4354, 0.5, 0.3727], ["Ga", "1b", 0, 0.5, 0], ["Ga", "2n", 0.057, 0.5, 0.3057], ["Ga", "2n", 0.3206, 0.5, 0.8434]], "relaxed_in": "r²SCAN", "starting_structure": "a calculated one from the Open Quantum Materials Database"}, "ground_state": {"method": "r²SCAN", "program": "dft", "energy_above_hull_meV_per_atom": 175}, "notes_on_the_results": {"notes": ["By their coarse meshes of k-points, the list's energies can be several meV off.", "The magnetic order is undecided, since the lowest states are too close to rank with confidence. One of them has opposed spins and no net moment, and the values are for another.", "This is the lowest state found from 24 collinear starts. The list's distances and energies, per Fe, are from rougher runs with fewer k-points, on the structure relaxed from parallel spins. With the full k-points, and relaxed only where that promised a gain, the best other state lies 2.1 meV per Fe higher. The list leaves out further states, from +14.0 up."]}}